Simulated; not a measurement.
{"formula": "Ru2CrSn", "space_group": "Fm-3m", "property": "surface energy and work function", "of": {"face": "(1 1 1)", "terminations": ["half a plane of Ru, with Cr at 0.89 Å beneath it as cut", "half a plane of Ru, with Sn at 0.89 Å beneath it as cut"]}, "method": {"name": "r²SCAN on a slab", "program": "dft", "known_error": "In our r²SCAN tests on four faces of Fe and Ni, work functions were 0.25 to 1.0 eV too low, and Fe's mean surface energy matched measurement; other magnets' are untested."}, "notes": ["Those differ slightly, which adds to the error of any difference between the runs, and can by itself fail a check.", "The slab was started in the crystal's magnetic order, and no other was tried at the face.", "The surface stress is rough: in our test on one face of a metal, it went from 0.8 to 1.9 N/m with the mesh and the thickness.", "The moments are sizes, for each element's outermost atoms, however deep those lie. Each is within a sphere whose radius is about 0.4 of its atom's shortest bond, so a change in that bond at the face changes the value by that alone.", "The cut leaves half of one plane on each side, and a face that ends in a whole plane can have very different values.", "The cut breaks 18.1 Cr–Sn (3.09 to 3.10 Å), 18.1 Ru–Cr (2.68 Å), 18.1 Ru–Ru (3.09 to 3.10 Å) and 18.1 Ru–Sn (2.68 Å) bonds per nm², for the two new faces together.", "The slab's two sides differ, so its energy and stress are their means, and any pair of numbers is in the order of the terminations.", "The slab is bare and stoichiometric. A learned potential (PET-OMat) chose its cut and starting positions, from which r²SCAN relaxed it, with its middle held. A reconstruction may have been missed, and no other thickness was tried.", "The values leave out spin–orbit coupling.", "The remaining notes are on the crystal's structure and ground state.", "r²SCAN can give a metal moments that are too large, or that the real one lacks, and can choose the wrong order."], "structure": {"cell": {"a": 6.189}, "sites": [["Ru", "8c", 0.25, 0.25, 0.25], ["Cr", "4a", 0, 0, 0], ["Sn", "4b", 0.5, 0.5, 0.5]], "relaxed_in": "r²SCAN", "starting_structure": "a calculated one from the Materials Cloud three-dimensional crystals database, as copied in the data set Massive Atomic Diversity", "slab": {"atoms": 48, "thickness_A": 10.7, "surface_cell": {"a": 7.58, "b": 8.75, "gamma": 90.0}}}, "values": {"mean_surface_energy_J_per_m2": 2.57, "work_function_eV": [4.24, 4.25], "mean_tensile_surface_stress_averaged_over_directions_N_per_m": 1.2, "outer_atoms_move_out_from_slab_middle_A": [{"Ru": -0.23}, {"Ru": -0.48}], "moment_within_spheres_of_topmost_atoms_μB": [{"Cr": 3.12}, {"Cr": {"least": 2.01, "greatest": 2.68}}], "their_moment_within_spheres_in_the_crystal_μB": [{"Cr": 2.57}, {"Cr": 2.57}]}, "ground_state": {"method": "r²SCAN", "program": "dft", "energy_above_hull_meV_per_atom": 0, "magnetic_order": "antiferromagnetic"}, "notes_on_the_results": {"notes": ["Another cut of this face gives 2.57 J/m², as the mean of its two sides.", "The remaining notes are on the crystal's structure and ground state.", "Spin–orbit coupling takes the ground state's density of states at the Fermi level from 0.04 to 0.43 per eV per atom."]}, "run_times": {"this_property": ["The learned potential PET-OMat, first guess at the structure, which DFT may not use (16 atoms): 8 s on 4 vCPUs (Intel Xeon).", "The learned potential PET-OMat, screening and relaxations of candidate slabs, 3 runs (at most 96 atoms): from 33 s (1 face) to 2.4 min (7 faces) on 16 vCPUs (AMD EPYC), summing to 4.0 min.", "r²SCAN relaxation in a fixed cell, 3 runs (spin-polarised, cell with vacuum, 5 steps): from 1.8 min (32 atoms, 36 k-points) to 2.4 min (48 atoms, 25 k-points) on 16 vCPUs (AMD EPYC), summing to 6.5 min.", "r²SCAN single point, 8 runs (spin-polarised): from 79 s (16 atoms, 891 k-points) to 12 min (48 atoms, 56 k-points, cell with vacuum) on 16 vCPUs (AMD EPYC), summing to 34 min.", "r²SCAN relaxation in a fixed cell, with its SCF unconverged (48 atoms, 25 k-points, spin-polarised, cell with vacuum, 2 steps): 1.9 h on 16 vCPUs (AMD EPYC).", "r²SCAN relaxation in a fixed cell (48 atoms, 25 k-points, spin-polarised, cell with vacuum, 10 steps): 7.8 h on 32 vCPUs (Intel Xeon).", "r²SCAN relaxation in a fixed cell (48 atoms, 25 k-points, spin-polarised, cell with vacuum, 6 steps): 60 min on 16 vCPUs (AMD EPYC).", "Together these used 308 vCPU-hours.", "These runs were for 5 cuts of its faces together."]}}